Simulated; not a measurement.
{"formula": "Sc3Ni4Ga2", "space_group": "C2/m", "property": "relaxed structure and formation energy", "method": {"name": "r²SCAN", "program": "dft", "known_error": "On alloys and other crystals with few anions or none in our tests, it missed measured formation enthalpies by 0.05 eV per atom and volumes by 1.5% on average. Its competing phases and elements may have used any of our builds. Put on one zero, their energies agreed within 0.13 meV per atom in nine of ten, but about one magnetic run in fifty ended in another state."}, "notes": ["A learned potential took the relaxation's first steps, and DFT finished it. No distortion of lower symmetry was looked for, except any that an order of spins or orbitals brings, so the crystal may be unstable against one.", "The hull is built from a list of measured and predicted phases of these elements, in the same method. Most of those were relaxed by a learned potential and then loosely by DFT, which in a few left the potential's cell as it was.", "In our tests the cohesive energies of 22 transition metals missed by 0.4 eV per atom on average, and a compound carries its elements' errors in proportion.", "The states at the Fermi level are averaged over about 0.1 eV.", "A label such as Sc1 counts that element's sites, in the structure's order.", "The formation energy is relative to hcp Sc (ferromagnetic in r²SCAN, unlike the real metal; the moments lower that metal by about 40 meV per Sc atom), ferromagnetic fcc Ni and α-Ga.", "Our list of phases has no other structure of this formula, so none was compared."], "structure": {"cell": {"a": 8.794, "b": 4.041, "c": 7.824, "beta": 95.2}, "sites": [["Sc", "2a", 0, 0, 0], ["Sc", "4i", 0.3706, 0, 0.6112], ["Ni", "4i", 0.0795, 0, 0.6328], ["Ni", "4i", 0.2769, 0, 0.9115], ["Ga", "4i", 0.3236, 0, 0.2188]], "relaxed_in": "r²SCAN", "before_relaxation": {"source": "a calculated one from the Alexandria database", "space_group": "C2/m", "cell": {"a": 8.822, "b": 4.08, "c": 7.905, "beta": 94.86}, "sites": [["Sc", "2a", 0, 0, 0], ["Sc", "4i", 0.3701, 0, 0.6102], ["Ni", "4i", 0.0783, 0, 0.6328], ["Ni", "4i", 0.2802, 0, 0.9117], ["Ga", "4i", 0.3243, 0, 0.2194]]}}, "values": {"formation_energy_eV_per_atom": -0.556, "energy_above_hull_meV_per_atom": 73, "cohesive_energy_eV_per_atom": 4.6, "band_gap_eV": 0.0, "states_at_fermi_level_per_eV_per_atom": 0.59, "unenhanced_sommerfeld_coefficient_mJ_per_K2_per_mol_of_atoms": 1.38, "density_g_per_cm3": 6.11, "volume_Å3_per_atom": 15.38, "magnetic_order": "none", "dimensions_of_bonding": 3, "is_polar": false, "nearest_neighbours_Å": {"Ni–Ga": 2.4, "Ni–Ni": 2.4, "Sc–Ni": 2.56}, "neighbours": {"Sc1": "8 Ni (2 at 2.59, 4 at 2.86 and 2 at 3.02 Å) and 6 Ga (4 at 3.15 and 2 at 3.19 Å)", "Sc2": "6 Ni at 2.56 to 2.84 Å, 4 Ga (1 at 2.89, 2 at 3.03 and 1 at 3.06 Å) and 3 Sc (1 at 2.99 and 2 at 3.31 Å)", "Ni1": "2 Ni at 2.40 and 2.66 Å, 2 Ga at 2.44 Å and 6 Sc at 2.58 to 3.02 Å", "Ni2": "3 Ga at 2.40 Å, 3 Ni (2 at 2.52 and 1 at 2.66 Å) and 4 Sc (1 at 2.56, 1 at 2.59 and 2 at 2.86 Å)", "Ga": "5 Ni (3 at 2.40 and 2 at 2.44 Å) and 7 Sc at 2.89 to 3.19 Å [distorted icosahedron]"}, "lowest_mixture_of_other_formulas": [{"formula": "Sc2Ni3Ga", "space_group": "P6_3/mmc", "share_of_atoms": 0.667, "formation_energy_eV_per_atom": -0.602, "structure_is_from": "OQMD"}, {"formula": "ScNiGa", "space_group": "Pnma", "share_of_atoms": 0.333, "formation_energy_eV_per_atom": -0.68, "structure_is_by_analogy": true}], "energy_above_that_mixture_meV_per_atom": 73}, "notes_on_the_results": {"notes": ["No lower state came from starting with parallel or opposed spins."]}, "run_times": {"relaxation_and_ground_state": ["The learned potential PET-OMat, first guess at the structure, which DFT may not use (9 atoms): 8 s on 4 vCPUs (AMD EPYC).", "r²SCAN single point, 3 runs (9 atoms): from 22 s (240 k-points, light settings) to 23 s (288 k-points, light settings) on 4 vCPUs (Intel Xeon), summing to 68 s.", "r²SCAN single point, 9 runs: from 7 s to 23 s (both of those: 9 atoms, 240 k-points, spin-polarised, light settings) on 16 vCPUs, summing to 1.7 min.", "r²SCAN relaxation (9 atoms, 300 k-points, 6 steps): 12 s on 16 vCPUs (AMD EPYC).", "r²SCAN single point with band energies (9 atoms, 360 k-points, bands at 432 k-points): 8 s on 16 vCPUs (AMD EPYC).", "Together these used 38 vCPU-minutes."]}}